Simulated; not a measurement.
{"formula": "RbCe2Cl6", "space_group": "C2/c", "property": "effective masses", "method": {"name": "r²SCAN+U without spin–orbit coupling or phonons, as the bare bands' conductivity masses, averaged over each edge's carriers at 300 K", "program": "The DFT code and BoltzTraP2 26.3.1"}, "notes": ["A carrier's mass is the harmonic mean over directions.", "The distance to the next band is the least at one k-point, among the states within 0.1 eV of the edge.", "The masses are averaged over magnetic domains.", "A density-of-states mass is that of one band with both spins which would hold as many carriers.", "The moments are held in their order, which a real crystal may have lost at 300 K. Another order, even of nearly the same energy, can halve or double a heavy mass.", "Values are capped at 50 mₑ. A heavier mass is only rough, and the interpolation's noise can make it far too light.", "These masses can depend strongly on the U, and with the same U two codes differed by a quarter in one of our tests. Real carriers in such a crystal may hop as small polarons, which are left out.", "Coordinates of k are in the reciprocal axes of the conventional cell.", "The remaining notes are on the crystal's structure and ground state.", "In our tests on UO₂, CeO₂ and CeF₃, the gap in r²SCAN+U was about 1 to 3 eV too narrow (against the measured gaps in Chen and Kaltsoyannis, J. Phys. Chem. C 126, 11426, 2022; Lukens et al., Chemical Science, 2023; and Itoh et al., Journal of Luminescence, 2009).", "r²SCAN+U can choose the wrong magnetic order, or give one to a crystal that really has none."], "caution": "Some of these results are doubtful; see the notes after them.", "values": {"electron_mass_mₑ": 30, "electron_masses_by_direction_mₑ": {"along c": 12, "along b": "over 50", "normal to the bc plane": "over 50"}, "electron_density_of_states_mass_mₑ": 13, "effective_density_of_conduction_states_at_300_K_per_cm3": 1.1e+21, "conduction_bottom_at": "zone-boundary point k = (0, 0, 0.5)", "distance_to_the_next_conduction_band_of_its_spin_eV": 0.0, "distance_to_the_conduction_bottom_of_the_other_spin_eV": 0.35, "hole_mass_mₑ": 27, "hole_masses_by_direction_mₑ": {"at 2° from c": 16, "along b": 28, "at 2° from the normal to the bc plane": "over 50"}, "hole_density_of_states_mass_mₑ": 12, "effective_density_of_valence_states_at_300_K_per_cm3": 1.1e+21, "valence_top_at": "near k = (1.18, 0, −0.39)", "distance_to_the_next_valence_band_of_its_spin_eV": 0.0, "distance_to_the_valence_top_of_the_other_spin_eV": "over 3"}, "structure": {"cell": {"a": 17.839, "b": 8.968, "c": 8, "beta": 103.08}, "sites": [["Rb", "4e", 0, 0.1773, 0.25], ["Ce", "8f", 0.2418, 0.0044, 0.871], ["Cl", "8f", 0.1216, 0.0009, 0.0603], ["Cl", "8f", 0.1754, 0.3143, 0.3397], ["Cl", "8f", 0.1764, 0.3174, 0.8353]], "relaxed_in": "r²SCAN+U (U = 1 eV on Ce)", "starting_structure": "a guess, made by putting other elements into another crystal's structure, and relaxing or resizing it with learned potentials"}, "ground_state": {"method": "r²SCAN+U", "program": "dft", "energy_above_hull_meV_per_atom": 0, "magnetic_order": "ferromagnetic", "kind_of_order_is_decided_in_this_method": false}, "notes_on_the_results": {"notes": ["The conduction band comes within 0.02 eV of its bottom at a point near k = (1.18, 0, −0.39) too.", "Electrons, whose edge lies at the zone-boundary point k = (0, 0, 0.5): 11.5 mₑ along c, 71 along b and 2700 normal to the bc plane, with a harmonic mean of 29.5. Their band comes within 0.02 eV of that edge at a point near k = (1.18, 0, −0.39), where the gap counts as direct. Their density-of-states mass, that of one band with both spins which would hold as many carriers as all their valleys do, is 12.8 mₑ. At the edge's own wavevector, the next band of its spin lies 0.01 eV higher. Among the states within 0.1 eV of the edge, that vertical distance falls to zero. The other spin's edge lies about 0.35 eV higher.", "Holes, whose edge lies at a point near k = (1.18, 0, −0.39): 15.9 mₑ at 2° from c, 28.5 along b and 78 at 2° from the normal to the bc plane, with a harmonic mean of 27.2. Their density-of-states mass, that of one band with both spins which would hold as many carriers as all their valleys do, is 12.4 mₑ. At the edge's own wavevector, the next band of its spin lies 0.09 eV lower. Among the states within 0.1 eV of the edge, that vertical distance falls to zero. The other spin's edge lies about 4.33 eV lower.", "HSE06 puts the conduction bottom at zone-boundary point k = (1, 0, 0), so the electrons' masses may differ from these.", "HSE06 puts the valence top at zone-boundary point k = (1, 0, −0.5), so the holes' masses may differ from these.", "The gap of these bands, 0.25 eV, is well under HSE06's, 0.92, so their edges may be other states than the real ones, or have other shapes.", "The conduction band may be cerium's 4f, which r²SCAN misplaces.", "The remaining notes are on the crystal's structure and ground state.", "The lowest calculated mixture of competing phases rests on the fitted energy of Ce, with which that metal's compounds are usually off by 0.1 eV for each of its atoms, and seldom by over 0.3. Alloys and other metal-rich compounds of Ce are left out in r²SCAN+U, and one of them might lower the mixture.", "The magnetic order is undecided, since an order that lay near or below parallel spins in rougher runs has no final run on this structure.", "A distortion to a lower symmetry strains the crystal by up to 0.5% and shifts atoms by up to 0.06 Å, which is averaged out in the structure that is given."], "on_the_method": {"known_error": "We have no test on magnets or on bands as narrow as its electrons' and holes', whose masses depend strongly on the functional and the U, and whose real carriers often hop as small polarons."}}, "run_times": {"this_property": ["r²SCAN+U single point with band energies, 5 runs (18 atoms, 72 k-points, spin-polarised): from 2.6 min (bands at 2 k-points) to 6.3 min (bands at 320 k-points) on 16 vCPUs (Intel Xeon), summing to 22 min.", "BoltzTraP2, band interpolation and Boltzmann transport (18 atoms, 7 bands, 309 irreducible k-points): 3 s on 4 vCPUs (Intel Xeon).", "Together these used 6.0 vCPU-hours."]}}